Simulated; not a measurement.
{"formula": "C20H14SSe", "space_group": "P-1", "property": "refractive index and optical absorption", "method": {"name": "r²SCAN+rVV10 by independent particles, moved to HSE06's gap, without excitons, local fields, phonons or spin–orbit coupling", "program": "dft", "known_error": "In our tests on three crystals of molecules or rare-gas atoms the refractive index was 6 to 9% too high, partly because their relaxed cells are denser than the measured ones."}, "notes": ["Local fields, which are strong in a molecule or a molecular ion, would lower the index most along its bonds, and can halve the birefringence.", "The onsets rest on HSE06's gap, which is too narrow in such crystals, and leave out excitons, which lower a real edge and so take back much of that error, or reverse it. In our two tests, that gap lay 0.3 and 0.4 eV above the measured edge of absorption.", "Coordinates of k are in the reciprocal axes of the conventional cell.", "The remaining notes are on the crystal's structure and ground state.", "In a crystal of molecules, the gap in r²SCAN+rVV10 was typically 35 to 45% narrower than by G₀W₀ in our tests."], "values": {"refractive_index_at_long_wavelengths": 1.88, "electronic_permittivity": 3.55, "refractive_index_at_589_nm": 1.94, "refractive_index_at_589_nm_by_polarisation": {"at 26° from b": 1.86, "at 36° from c": 1.92, "at 51° from a": 2.03}, "birefringence_at_long_wavelengths": 0.159, "birefringence_at_589_nm": 0.169, "abbe_number": 23, "onset_of_direct_absorption_at_1_per_μm_eV": 4.63, "onset_above_band_gap_eV": 0.12, "onset_of_direct_absorption_at_10_per_μm_eV": 4.88, "direct_absorption_at_589_nm_per_μm": 0, "efficiency_of_an_ideal_solar_cell_0.5_μm_thick_by_direct_absorption_percent": 0.0}, "structure": {"cell": {"a": 8.069, "b": 8.05, "c": 12.824, "alpha": 82.1, "beta": 73.32, "gamma": 67.46}, "sites": [["C", "2i", 0.0183, 0.38, 0.2777], ["C", "2i", 0.0219, 0.2851, 0.707], ["C", "2i", 0.0216, 0.7662, 0.9863], ["C", "2i", 0.0514, 0.3166, 0.1635], ["C", "2i", 0.0595, 0.8449, 0.2683], ["C", "2i", 0.0815, 0.5409, 0.2585], ["C", "2i", 0.0773, 0.7034, 0.881], ["C", "2i", 0.1246, 0.1307, 0.424], ["C", "2i", 0.1621, 0.1896, 0.9544], ["C", "2i", 0.1598, 0.229, 0.3284], ["C", "2i", 0.236, 0.2746, 0.1026], ["C", "2i", 0.2443, 0.8008, 0.2104], ["C", "2i", 0.2662, 0.498, 0.1975], ["C", "2i", 0.2717, -0.0045, 0.4568], ["C", "2i", 0.2921, 0.209, -0.0011], ["C", "2i", 0.3431, 0.1914, 0.2662], ["C", "2i", 0.3484, 0.6261, 0.1744], ["C", "2i", 0.3595, 0.3048, 0.1621], ["C", "2i", 0.4529, 0.9596, 0.3951], ["C", "2i", 0.4897, 0.0592, 0.2996], ["H", "2i", -0.0157, 0.158, 0.4734], ["H", "2i", 0.0214, 0.0187, 0.7048], ["H", "2i", 0.1212, 0.7816, 1.022], ["H", "2i", 0.1653, 0.2502, 0.6609], ["H", "2i", 0.2038, 0.1418, 0.8727], ["H", "2i", 0.2211, 0.6709, 0.8351], ["H", "2i", 0.2488, 0.6377, 0.4288], ["H", "2i", 0.246, 0.9183, 0.532], ["H", "2i", 0.3063, 0.9028, 0.1937], ["H", "2i", 0.4362, 0.1722, 0.9532], ["H", "2i", 0.3688, 0.9654, 0.7483], ["H", "2i", 0.4926, 0.5899, 0.1284], ["H", "2i", 0.4356, 0.1445, 0.5767], ["H", "2i", 0.5024, 0.273, 0.1131], ["Se", "2i", 0.2465, 0.5688, 0.6448], ["S", "2i", 0.2668, 0.4802, 0.4857]], "relaxed_in": "r²SCAN+rVV10", "starting_structure": "a measured one from the Crystallography Open Database"}, "ground_state": {"method": "r²SCAN+rVV10", "program": "dft", "energy_above_hull_meV_per_atom": 175, "magnetic_order": "none"}, "notes_on_the_results": {"notes": ["Every transition is moved up by 0.80 eV, which makes the least direct gap 4.53 eV, as in HSE06. That is also its band gap, to within 0.02 eV.", "The transition across r²SCAN+rVV10's least direct gap, at a point near k = (0, 0.4, 0.18), is weak: its Kane energy 2|p|²/m is 0.01 eV, as a mean over polarisations. The first transition at that point whose mean Kane energy is 1 eV or more lies 0.90 eV higher.", "Some polarisation reaches 1 per μm at 4.53 eV, and at 4.76 eV all of them do, a spread of 0.23 eV. The first polarisation lies at 51° from c and the last at 38° from a, 86° apart. In between, the strongest absorption falls back to 1.5 per μm, at 4.61 eV.", "Up to 12 eV, the mean ε₂, smoothed by 0.1 eV, has peaks of 9.5 at 6.0 eV, 2.8 at 7.3 eV and 2.0 at 8.5 eV.", "The remaining notes are on the crystal's structure and ground state.", "Its volume ends 6% smaller than in the measured structure from which it began. The calculation leaves out thermal and zero-point expansion."]}, "run_times": {"this_property": ["HSE06 single point with band energies (72 atoms, 12 k-points, bands at 11 k-points): 51 s on 32 vCPUs (Intel Xeon).", "r²SCAN+rVV10 single point with independent-particle optics (72 atoms, 24 k-points, 12-point k-mesh for the optics, 292 bands, k·p interpolation between the k-points): 2.0 min on 16 vCPUs (Intel Xeon).", "r²SCAN+rVV10 single point with independent-particle optics (72 atoms, 24 k-points, 1 k-point for the optics, 110 empty bands): 44 s on 16 vCPUs (Intel Xeon).", "Together these used 70 vCPU-minutes."]}}